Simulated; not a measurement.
{"formula": "AgAuAl2O4", "space_group": "P-6m2", "property": "Seebeck coefficient against doping and temperature", "of": {"carriers": "holes"}, "method": {"name": "Boltzmann equation at a constant relaxation time, on r²SCAN's bands with spin–orbit coupling", "program": "The DFT code and BoltzTraP2 26.3.1", "known_error": "In our tests on 18 doped crystals with gaps under 1 eV in r²SCAN, it missed 76 measured coefficients by 24 μV/K in the median, and nine in ten by under 100. Our checks add no k-points between the lines that a note describes, so a value can occasionally be off by several times what they show, above all where many bands cross near an edge, as in a supercell."}, "notes": ["Each mass is that of one parabolic band with as many holes and the same conductivity or Seebeck coefficient. Those are of the holes alone, and count the undoped crystal's own among them.", "While one sign of carrier conducts, the coefficient depends on how the relaxation time changes with energy, and not on its length. The second set of values has scattering in proportion to the density of states, which in doped crystals missed measurements by more, nearly always falling short, and sometimes had the wrong sign.", "Doping only moves the Fermi level in the static crystal's bands, which is crude at 10²¹ per cm³. Phonon drag and polarons are left out, and whether the crystal can be so doped or so heated isn't calculated.", "The remaining notes are on the crystal's structure and ground state.", "r²SCAN puts Cu's and Ag's filled d levels too high, so such a compound's gap is typically 0.8 to 1.5 eV too narrow, and can close."], "caution": "Some of these results are doubtful; see the notes after them.", "structure": {"cell": {"a": 2.89, "c": 12.245}, "sites": [["Ag", "1a", 0, 0, 0], ["Au", "1d", "1/3", "2/3", 0.5], ["Al", "2i", "2/3", "1/3", 0.2501], ["O", "2g", 0, 0, 0.1723], ["O", "2h", "1/3", "2/3", 0.3273]], "relaxed_in": "r²SCAN", "starting_structure": "a calculated one from the Open Quantum Materials Database"}, "values": {"net_doping_per_cm3": [1e+18, 1e+19, 1e+20, 1e+21], "seebeck_coefficient_microvolt_per_K": {"300 K": [628, 430, 237, 76], "600 K": [581, 515, 320, 139], "900 K": [19, 351, 365, 180]}, "seebeck_coefficient_with_scattering_by_density_of_states_microvolt_per_K": {"300 K": [571, 374, 186, 36], "600 K": [53, 460, 278, 114], "900 K": [-319, -105, 335, 190]}, "seebeck_coefficient_by_axis_microvolt_per_K": {"a": {"300 K": [629, 432, 238, 77], "600 K": [666, 517, 321, 140], "900 K": [322, 481, 368, 180]}, "c": {"300 K": [554, 355, 159, 2], "600 K": [-570, 341, 233, 48], "900 K": [-477, -513, 38, 76]}}, "conductivity_over_relaxation_time_1e18_per_ohm_m_s": {"300 K": [0.044, 0.44, 4.3, 32], "600 K": [0.039, 0.33, 3.2, 27], "900 K": [0.3, 0.38, 2.7, 23]}, "conductivity_over_relaxation_time_by_axis_1e18_per_ohm_m_s": {"a": {"300 K": [0.065, 0.65, 6.3, 48], "600 K": [0.054, 0.49, 4.8, 40], "900 K": [0.28, 0.5, 3.9, 35]}, "c": {"300 K": [0.0028, 0.027, 0.22, 0.58], "600 K": [0.008, 0.011, 0.097, 0.45], "900 K": [0.34, 0.15, 0.07, 0.32]}}, "undoped_seebeck_coefficient_microvolt_per_K": {"300 K": 57, "600 K": -18, "900 K": -31}, "undoped_seebeck_coefficient_with_scattering_by_density_of_states_microvolt_per_K": {"300 K": -895, "600 K": -486, "900 K": -329}, "undoped_seebeck_coefficient_by_axis_microvolt_per_K": {"a": {"300 K": 700, "600 K": 382, "900 K": 280}, "c": {"300 K": -1126, "600 K": -641, "900 K": -469}}, "undoped_conductivity_over_relaxation_time_1e18_per_ohm_m_s": {"300 K": 1.7e-05, "600 K": 0.022, "900 K": 0.3}, "undoped_conductivity_over_relaxation_time_by_axis_1e18_per_ohm_m_s": {"a": {"300 K": 1.6e-05, "600 K": 0.02, "900 K": 0.26}, "c": {"300 K": 1.7e-05, "600 K": 0.026, "900 K": 0.38}}, "undoped_carriers_of_each_sign_per_cm3": {"300 K": 180000000000000.0, "600 K": 2.9e+17, "900 K": 4.5e+18}, "fermi_level_below_the_valence_band_top_eV": {"300 K": [-0.13, -0.07, 0.0, 0.1], "600 K": [-0.31, -0.19, -0.07, 0.08], "900 K": [-0.4, -0.33, -0.16, 0.04]}, "conductivity_mass_in_electron_masses": {"300 K": [0.64, 0.64, 0.66, 0.88], "600 K": [0.85, 0.86, 0.87, 1.0], "900 K": [1.1, 1.1, 1.1, 1.2]}, "seebeck_mass_in_electron_masses": {"300 K": [2.8, 2.8, 2.8, 2.6], "600 K": [2.8, 2.8, 2.8, 2.8], "900 K": [2.7, 2.7, 2.7, 2.7]}, "highest_power_factor_over_relaxation_time_1e10_W_per_m_K2_s": {"300 K": 28, "600 K": 54, "900 K": 76}, "doping_at_that_power_factor_per_cm3": {"300 K": 3e+20, "600 K": 7e+20, "900 K": 1e+21}, "seebeck_coefficient_at_that_power_factor_microvolt_per_K": {"300 K": 163, "600 K": 169, "900 K": 180}, "gap_of_these_bands_eV": 0.64}, "ground_state": {"method": "r²SCAN", "program": "dft", "energy_above_hull_meV_per_atom": 11, "magnetic_order": "none"}, "notes_on_the_results": {"notes": ["The undoped crystal's own electrons and holes change the coefficient by 10 μV/K or more up to 10¹⁸ per cm³ at 600 K and up to 10¹⁹ at 900 K, and the second set's often at heavier doping and lower temperature too. Those values hang on the gap, and on giving electrons and holes the same relaxation time. r²SCAN usually makes a gap too narrow. HSE06 gives these bands a gap of 1.36 eV.", "The bands have a gap of 0.64 eV, against a gap of 0.74 eV without spin–orbit coupling.", "The sums count the calculated bands' states within 1.2 eV of the band edges, with BoltzTraP2's limit on the Fermi function's argument (fd._FD_XMAX) set to 60. For the second set, our script finds the mean squared velocity at each energy in bins of 0.005 meV, on up to eight randomly shifted k-meshes.", "BoltzTraP2 interpolated the bands from 418 k-points that symmetry leaves distinct, and misses further points near the edges by about 1 meV. The crystal's lattice planes lie up to 12.2 Å apart, so each k-point near a band edge was put on a line of 12 across the zone, at right angles to those planes. As a check, the sums were repeated with lines of half as many, and with a Fourier series that is smoother from one line to the next, each time with other random shifts. That changes the given tables of Seebeck coefficients and conductivities by 1% or less, with a coefficient's size taken as at least 86 μV/K and at most 500.", "The undoped values hang on the gap, and the coefficient above all on the assumption that electrons and holes have the same relaxation time. At 300 K the two sets disagree even in its sign, so the bands alone don't settle it. At 300 K they hold only for a perfect crystal, since a real one's defects can outnumber so few carriers.", "The values without an axis are for grains of all orientations side by side. It can conduct under 5% as well along c as it does at best, so the coefficient there is of little use, and a few carriers of the other sign can set it.", "The highest power factor is sought among the dopings of 10¹⁷ to 10²¹ per cm³ that give the coefficient the carriers' own sign, and leave the Fermi level within 0.5 eV of the gap. At 900 K it is still rising at one of those limits."]}, "run_times": {"this_property": ["r²SCAN+SOC single point with band energies, 3 runs (8 atoms, 300 k-points): from 9 s (bands at 132 k-points) to 15 s (bands at 42 k-points) on 16 vCPUs, summing to 37 s.", "r²SCAN+SOC single point with band energies (8 atoms, 300 k-points, bands at 178 k-points): 3.0 min on 4 vCPUs (Intel Xeon).", "BoltzTraP2, band interpolation and Boltzmann transport, 3 runs (8 atoms, 4 bands): from 10 s to 17 s (both of those: 418 irreducible k-points) on 4 vCPUs (Intel Xeon), summing to 40 s.", "Together these used 24 vCPU-minutes."]}}